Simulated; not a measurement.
{"formula": "Sr4CaF10", "space_group": "I4/m", "property": "Seebeck coefficient against doping and temperature", "of": {"carriers": "holes"}, "method": {"name": "Boltzmann equation at a constant relaxation time, on r²SCAN's bands with spin–orbit coupling", "program": "The DFT code and BoltzTraP2 26.3.1", "known_error": "In our only tests with gaps over 1 eV in r²SCAN, on three oxides and TiCoSb, whose gaps reach 2.2 eV, it fell short of all 14 measured coefficients, typically by a third."}, "notes": ["BoltzTraP2 interpolated the bands from 105 k-points that symmetry leaves distinct, and misses further points near the edges by about 3 meV.", "Each mass is that of one parabolic band with as many holes and the same conductivity or Seebeck coefficient.", "The values without an axis are for grains of all orientations side by side.", "While one sign of carrier conducts, the coefficient depends on how the relaxation time changes with energy, and not on its length. The second set of values has scattering in proportion to the density of states, which in doped crystals missed measurements by more, nearly always falling short, and sometimes had the wrong sign.", "Doping only moves the Fermi level in the static crystal's bands, which is crude at 10²¹ per cm³. Phonon drag and polarons are left out, and whether the crystal can be so doped or so heated isn't calculated.", "The remaining notes are on the crystal's structure and ground state.", "The gap of a halide in r²SCAN is typically 25 to 35% too narrow, by our tests."], "caution": "Some of these results are doubtful; see the notes after them.", "values": {"net_doping_per_cm3": [1e+18, 1e+19, 1e+20, 1e+21], "seebeck_coefficient_microvolt_per_K": {"300 K": [762, 564, 367, 183], "600 K": [880, 682, 484, 290], "900 K": [943, 745, 547, 351]}, "seebeck_coefficient_with_scattering_by_density_of_states_microvolt_per_K": {"300 K": [691, 493, 296, 106], "600 K": [802, 604, 406, 211], "900 K": [876, 678, 480, 284]}, "seebeck_coefficient_by_axis_microvolt_per_K": {"a": {"300 K": [745, 547, 350, 162], "600 K": [860, 662, 464, 270], "900 K": [928, 730, 532, 337]}, "c": {"300 K": [781, 583, 386, 205], "600 K": [897, 699, 501, 307], "900 K": [954, 756, 557, 361]}}, "conductivity_over_relaxation_time_1e18_per_ohm_m_s": {"300 K": [0.0066, 0.066, 0.65, 5.5], "600 K": [0.0031, 0.031, 0.3, 2.9], "900 K": [0.0021, 0.021, 0.21, 2.0]}, "conductivity_over_relaxation_time_by_axis_1e18_per_ohm_m_s": {"a": {"300 K": [0.0053, 0.053, 0.52, 4.2], "600 K": [0.0021, 0.021, 0.21, 1.9], "900 K": [0.0013, 0.013, 0.13, 1.3]}, "c": {"300 K": [0.0093, 0.093, 0.92, 8.1], "600 K": [0.005, 0.05, 0.5, 4.8], "900 K": [0.0037, 0.037, 0.37, 3.6]}}, "fermi_level_below_the_valence_band_top_eV": {"300 K": [-0.17, -0.11, -0.05, 0.01], "600 K": [-0.43, -0.31, -0.19, -0.07], "900 K": [-0.7, -0.52, -0.34, -0.16]}, "conductivity_mass_in_electron_masses": {"300 K": [4.2, 4.2, 4.3, 5.1], "600 K": [9.2, 9.2, 9.3, 9.9], "900 K": [13, 13, 13, 14]}, "seebeck_mass_in_electron_masses": {"300 K": [8.0, 8.0, 8.0, 8.3], "600 K": [10, 10, 10, 10], "900 K": [11, 11, 11, 11]}, "highest_power_factor_over_relaxation_time_1e10_W_per_m_K2_s": {"300 K": 18, "600 K": 24, "900 K": 25}, "doping_at_that_power_factor_per_cm3": {"300 K": 1e+21, "600 K": 1e+21, "900 K": 1e+21}, "seebeck_coefficient_at_that_power_factor_microvolt_per_K": {"300 K": 183, "600 K": 290, "900 K": 351}, "gap_of_these_bands_eV": 7.64}, "structure": {"cell": {"a": 9.046, "c": 5.725}, "sites": [["Sr", "8h", 0.2021, 0.3993, 0], ["Ca", "2a", 0, 0, 0], ["F", "4d", 0, 0.5, 0.25], ["F", "16i", 0.0975, 0.194, 0.2422]], "relaxed_in": "r²SCAN", "starting_structure": "a calculated one from the Alexandria database"}, "ground_state": {"method": "r²SCAN", "program": "dft", "energy_above_hull_meV_per_atom": 8, "magnetic_order": "none"}, "notes_on_the_results": {"notes": ["The bands have a gap of 7.64 eV, against a gap of 7.64 eV without spin–orbit coupling.", "Within 0.3 eV of their top, the valence bands have maxima at the zone-boundary point k = (1, 0, 0) (one valley), at the zone-boundary point k = (0.5, 0.5, 0) (2 valleys), at a point near k = (0.15, 0.46, 0) (4 valleys, 0.06 eV lower), at the zone-boundary point k = (0.5, 0.5, 0) (one valley, 0.09 eV lower) and further off at other points. Here k is in the reciprocal axes of the conventional cell. Valleys with a barrier of under 15 meV between them count as one.", "The highest power factor is sought among the dopings of 10¹⁷ to 10²¹ per cm³ that give the coefficient the carriers' own sign, and leave the Fermi level within 0.5 eV of the gap. At 300, 600 and 900 K it is still rising at one of those limits."]}, "run_times": {"this_property": ["r²SCAN+SOC single point with band energies, 3 runs (15 atoms, 45 k-points): from 11 s (bands at 24 k-points) to 37 s (bands at 93 k-points) on 16 vCPUs, summing to 71 s.", "BoltzTraP2, band interpolation and Boltzmann transport (15 atoms, 23 bands, 105 irreducible k-points): 8 s on 4 vCPUs (Intel Xeon).", "BoltzTraP2, band interpolation and search for valleys (15 atoms, 23 bands, 105 irreducible k-points): 3 s on 4 vCPUs (Intel Xeon).", "Together these used 20 vCPU-minutes."]}}